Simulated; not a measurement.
{"property": "core-level binding energies and their shifts (XPS)", "surface": "amorphous Al₂O₃ with 7.2 F per nm²", "species": "GaMe3 (trimethylgallium), after a reaction on the surface. It is split into C2H6Ga (bonded to the surface's F) and CH3 (bonded to the surface's Al). Within the adsorbate 1 Ga–C bond opened. Within the slab 1 Al–O bond opened.", "structure_from": "r²SCAN+rVV10 in our DFT code relaxed it, after a search with a learned potential. That search was for the whole adsorbate and met this product on the way, so other products may lie lower, and the barrier to it wasn't calculated. In that functional it lies at -1.15 eV from the clean slab and the free adsorbate.", "series": ["Core levels of the products of the adsorption of the compounds MMe3 on amorphous Al₂O₃ with 7.2 F per nm², changing the central atom M", "Core levels of the products of the adsorption of GaMe3 on amorphous Al₂O₃, changing how the surface is ended"], "slab": "The slab was cut from a glass that the learned potential PET-MAD-S 1.6 quenched from the melt, and that r²SCAN+rVV10 relaxed to zero stress. Its lower part is held, and carries three split water molecules. That potential placed the water, and annealed the slab, and r²SCAN+rVV10 then chose among several forms. The top's F atoms took the places of the hydroxyls from four split water molecules. Here its cell has 36 Al, 53 O, 8 F, 15 H, Ga and 3 C in all, on 1.11 nm², which makes 0.90 of the added species per nm². This is one patch of 1.1 nm² of one glass, whose sites differ from each other and from other patches'. The clean face is metastable, as a rearranged form of a slab of 103 atoms lies about 1.2 eV lower in r²SCAN+rVV10.", "definition": "A binding energy is the energy that takes one electron out of that atom's core shell, with the other electrons relaxed and the nuclei held, as in the main line of an X-ray photoelectron spectrum (XPS). It counts from the clean face's vacuum level, with the substrate's own lines held where they are on the clean face, as spectra are aligned in practice. A measured spectrum counts from the sample's Fermi level, and so lies several eV lower, so it's the distances between the lines here, the substrate's included, that compare with one. A shift is this line less the other, so that a positive one is a higher binding energy. Its initial-state part is the change in the depth of the shell's Kohn–Sham level without a hole, and its final-state part is the rest, which is negative where the hole is better screened. Satellites, multiplets and vibrations are left out.", "method": "Plane-wave PAW DFT in VASP 6.6.1, in r²SCAN, HSE06 and PBEsol, all on that one structure, with a cutoff of 450 eV, real-space projectors, Gaussian smearing of 0.05 eV, the Γ point, and the Coulomb kernel cut off across the vacuum. The PAW files are Al_GW, O, F, H, Ga_d and C. Each energy is the difference of two self-consistent total energies, with and without the hole (ΔSCF). The hole is spherical and has no spin, and the rest of the core is frozen. The runs have no spin. The electron leaves the slab. Our own classical correction turns the thin slab, with a hole in every cell, into a thick solid with one hole. It treats the hole as a charge in a layered dielectric (after Komsa and Pasquarello, Phys. Rev. Lett. 110, 095505, 2013), whose permittivity is the slab's own answer to a field in r²SCAN. With a hole the bands' fillings are held, with few or no empty bands, so VASP's warnings of too few bands and of their order are expected. The energy is minimised until a step gains under 3 meV, or for at most 16 steps (twice, if those still gain over 30), in PBEsol from the ground state's orbitals, and then in each other functional from the last one's. That aims at the state which grows out of the ground state, though where the hole pulls an empty level down, electrons can drift into it. Charges are Bader's, from critic2, and count the hole's own. They're only a rough guide to a shift, since a hole makes its atom's basin swell, and the border between two atoms of one element moves easily. So a species' gain of Bader electrons overstates what the hole draws from the slab, most of all where its atom is bonded to the surface. A bond here is a distance within about 0.4 Å of the sum of two covalent radii.", "scale": "The calculation gives only differences, so each functional is made to match one measured line of each element, which no shift depends on: Ga 2p3/2 at 1116.4 eV from the Fermi level in gallium (as given by the X-Ray Data Booklet), with HSE06 made to match r²SCAN on GaMe3 gas instead; C 1s at 290.84 eV in CH4 gas (as given by Wang and Chong, 2025); Al 2p3/2 at 72.7 eV from the Fermi level in aluminium (as given by Preobrajenski et al., 2021), with HSE06 made to match r²SCAN on AlCl3 gas instead; F 1s at 694.31 eV in HF gas (as given by Beach, 1985); O 1s at 539.9 eV in H2O gas (as given by Ozaki et al., 2016). ", "known_errors": "Our lab check was on OH, water and small molecules on oxides, half of them on TiO₂. r²SCAN missed 14 measured shifts between two lines of one element in one sample by 0.30 eV on average, or 11% of their mean size (HSE06 by 0.31 eV and PBEsol by 0.29 eV), and by 1.1 at most, and had the right sign in 14 of the 14 of 0.2 eV or more. It missed 4 distances between lines of unlike elements by 0.34 eV on average, or 0.16% (HSE06 by 0.26 eV and PBEsol by 0.53 eV), and by 0.5 at most. That met our own marks. It had no case like this one, with such a species on this sort of substrate, so these values' errors may be larger. The scale of Ga and Al is set in a metallic crystal, and carries over to other materials less well. On such scales r²SCAN's binding energies of gases were off from measurements by -0.1 to +0.1 eV for Sn, -1.2 to -0.3 eV for Ti, -1.1 to -0.3 eV for Cr, +0.3 to +0.4 eV for Fe and +0.2 to +0.9 eV for Co (at most 0.3%), and no other element was tested. A distance between such a line and another element's has that error too, and shifts between like compounds should be surer. On the molecules by which we chose the PAW files, r²SCAN's shifts differed on average from those of all-electron PySCF, whose whole core relaxes, by 0.04 eV for Ga (2%; 4 molecules; 0.29 eV in the final-state part alone), 0.05 eV for C (1%; 10 molecules; 0.03 eV in the final-state part alone), 0.15 eV for Al (6%; 6 molecules; 0.09 eV in the final-state part alone), 0.03 eV for F (3%; 8 molecules; 0.01 eV in the final-state part alone) and 0.03 eV for O (2%; 8 molecules; 0.05 eV in the final-state part alone). In tests on a few insulators and semiconductors, a line moved by 0.03 eV on average and 0.16 at most with the holes twice as far apart, at the same coverage (21 holes, in PBEsol); by 0.03 eV on average and 0.10 at most with a thicker slab (9 holes, in PBEsol); by 0.01 eV on average and 0.08 at most with a finer k-mesh (15 holes, in PBEsol); by 0.03 eV on average and 0.13 at most with a cutoff of 600 eV and exact projectors (9 holes, in r²SCAN). Between our thin slabs of one compound, the distance of the substrate's own lines from each other varies by up to about 0.4 eV (0.7 in SrTiO₃). No shift of a surface species from a free molecule was checked against measurements, and such a one also has the error of the face's vacuum level. The lines are for this coverage, and include the field of the species in the other cells. In three PBEsol tests outside metals, a quarter of the coverage moved a line by 0.14 to 0.37 eV, or 14 to 27% of the species' change to the vacuum level. A line also depends on its structure: bonds 0.02 Å shorter moved one molecule's Hf 4f by 0.22 eV.", "substrate": {"about": "Its own lines are of a hole on one atom near the clean slab's middle, which is only 5 Å under its outermost atoms, moved by their initial-state shifts to the mean of that element's atoms there.", "binding_energy_eV": {"Al 2p3/2": {"r²SCAN": 81.18, "HSE06": 81.2, "PBEsol": 80.92}, "O 1s": {"r²SCAN": 537.72, "HSE06": 537.72, "PBEsol": 537.74}}, "standard_deviation_of_those_atoms'_levels_in_r²SCAN_eV": {"Al": 0.41, "O": 0.36}, "electronic_permittivity_in_the_slab's_middle_in_r²SCAN": 2.8, "change_of_the_vacuum_level_from_the_clean_face's_in_r²SCAN_eV": -1.34}, "lines": [{"line": "Ga 2p3/2", "atom": "Ga1", "which_is": "Ga in C2H6Ga, bonded to 2 C, and to F of the surface", "atoms_like_it_with_itself": 1, "bond_lengths_ang": {"C": [1.92, 1.92], "surface F": [1.96]}, "height_over_the_clean_face's_outermost_heavy_atom_ang": 0.7, "binding_energy_eV": {"r²SCAN": 1125.54, "HSE06": 1125.63, "PBEsol": 1125.31}, "shifts": [{"from": "free GaMe3's Ga bonded to 3 C", "eV": {"r²SCAN": 2.39, "HSE06": 2.47, "PBEsol": 2.23}, "initial-state_part_in_r²SCAN_eV": 2.84, "final-state_part_in_r²SCAN_eV": -0.45}], "in_r²SCAN": {"bader_charge_without_and_with_the_hole_e": [1.4, 1.7], "species'_gain_of_bader_electrons_with_the_hole": 0.14, "correction_for_the_hole's_images_already_included_eV": 3.1}}, {"line": "C 1s", "atom": "C2", "which_is": "C in CH3, bonded to 3 H, and to Al of the surface", "atoms_like_it_with_itself": 1, "bond_lengths_ang": {"H": [1.09, 1.1, 1.1], "surface Al": [1.97]}, "height_over_the_clean_face's_outermost_heavy_atom_ang": 0.6, "binding_energy_eV": {"r²SCAN": 289.8, "HSE06": 289.89, "PBEsol": 289.87}, "shifts": [{"from": "free GaMe3's C bonded to 3 H and Ga", "eV": {"r²SCAN": 0.23, "HSE06": 0.29, "PBEsol": 0.19}, "initial-state_part_in_r²SCAN_eV": 0.94, "final-state_part_in_r²SCAN_eV": -0.71}], "in_r²SCAN": {"bader_charge_without_and_with_the_hole_e": [-0.67, -1.34], "species'_gain_of_bader_electrons_with_the_hole": 0.16, "correction_for_the_hole's_images_already_included_eV": 3.06}}, {"line": "C 1s", "atom": "C3", "which_is": "C in C2H6Ga, bonded to 3 H and Ga", "atoms_like_it_with_itself": 2, "bond_lengths_ang": {"H": [1.09, 1.09, 1.09], "Ga": [1.92]}, "height_over_the_clean_face's_outermost_heavy_atom_ang": 0.9, "binding_energy_eV": {"r²SCAN": 290.91, "HSE06": 290.97, "PBEsol": 290.94}, "shifts": [{"from": "free GaMe3's C bonded to 3 H and Ga", "eV": {"r²SCAN": 1.33, "HSE06": 1.37, "PBEsol": 1.26}, "initial-state_part_in_r²SCAN_eV": 2.14, "final-state_part_in_r²SCAN_eV": -0.81}], "in_r²SCAN": {"bader_charge_without_and_with_the_hole_e": [-0.44, -1.24], "species'_gain_of_bader_electrons_with_the_hole": 0.09, "range_of_the_like_atoms'_initial-state_shifts_from_this_one_eV": [0.0, 0.07], "correction_for_the_hole's_images_already_included_eV": 3.11}}, {"line": "Al 2p3/2", "atom": "Al4", "which_is": "surface Al bonded to 3 O and F, and to C of the species", "atoms_like_it_with_itself": 1, "bond_lengths_ang": {"O": [1.85, 1.91, 2.06], "F": [1.89], "species C": [1.97]}, "height_over_the_clean_face's_outermost_heavy_atom_ang": -1.4, "binding_energy_eV": {"r²SCAN": 81.0, "HSE06": 81.0, "PBEsol": 80.73}, "shifts": [{"from": "the substrate's own line", "eV": {"r²SCAN": -0.18, "HSE06": -0.2, "PBEsol": -0.19}, "initial-state_part_in_r²SCAN_eV": -0.2, "final-state_part_in_r²SCAN_eV": 0.02}], "in_r²SCAN": {"bader_charge_without_and_with_the_hole_e": [2.46, 2.77], "correction_for_the_hole's_images_already_included_eV": 2.83}}, {"line": "F 1s", "atom": "F5", "which_is": "surface F bonded to Al, and to Ga of the species", "atoms_like_it_with_itself": 1, "bond_lengths_ang": {"Al": [1.77], "species Ga": [1.96]}, "height_over_the_clean_face's_outermost_heavy_atom_ang": -0.5, "binding_energy_eV": {"r²SCAN": 692.95, "HSE06": 692.89, "PBEsol": 692.84}, "in_r²SCAN": {"bader_charge_without_and_with_the_hole_e": [-0.83, -0.04], "correction_for_the_hole's_images_already_included_eV": 2.93}}, {"line": "O 1s", "atom": "O6", "which_is": "surface O bonded to 3 Al", "atoms_like_it_with_itself": 1, "bond_lengths_ang": {"Al": [1.79, 1.84, 1.85]}, "height_over_the_clean_face's_outermost_heavy_atom_ang": -3.7, "binding_energy_eV": {"r²SCAN": 537.43, "HSE06": 537.42, "PBEsol": 537.46}, "shifts": [{"from": "the substrate's own line", "eV": {"r²SCAN": -0.29, "HSE06": -0.29, "PBEsol": -0.28}, "initial-state_part_in_r²SCAN_eV": -0.41, "final-state_part_in_r²SCAN_eV": 0.12}], "in_r²SCAN": {"bader_charge_without_and_with_the_hole_e": [-1.66, -0.94], "correction_for_the_hole's_images_already_included_eV": 2.62}}], "agreement_of_the_functionals": {"shifts_whose_sign_they_agree_on": 5, "shifts_whose_sign_they_disagree_on": 0, "their_mean_span": "0.09 eV, or 11% of the shifts' mean size"}, "clean_face's_top_atoms'_binding_energies_in_r²SCAN_eV": ["F bonded to 2 Al, 0.0 Å deep: 692.31", "F bonded to 2 Al, 1.3 Å deep: 693.33", "Al bonded to 2 F and 2 O, 1.0 Å deep: 81.18", "Al bonded to 2 F and 2 O, 2.4 Å deep: 81.94", "O bonded to 3 Al, 2.1 Å deep: 537.58", "O bonded to 3 Al, 2.3 Å deep: 538.76", "F bonded to Al, 0.5 Å deep: 690.53", "F bonded to Al, 1.5 Å deep: 691.86", "Al bonded to 2 F and 3 O, 1.5 Å deep: 81.08", "Al bonded to F and 4 O, 2.0 Å deep: 82.10", "Al bonded to 4 O and 2 F, 2.7 Å deep: 81.97", "Al bonded to 4 O, 2.9 Å deep: 80.53", "Al bonded to 4 O, 2.7 Å deep: 81.53"], "structure": {"about": "In Å, with z along the outward normal. The atoms with lines are numbered, and the rest of the species and the slab's nearest atoms follow.", "cell_ang": [[10.363, 0.0, 0.0], [-0.074, 10.699, 0.0], [0.0, 0.0, 24.0]], "atoms": ["Ga1 0.00 0.00 0.00", "C2 -1.05 -2.88 -0.15", "C3 -1.89 0.30 0.21", "Al4 -0.60 -2.80 -2.07", "F5 0.34 1.47 -1.26", "O6 0.51 -2.41 -4.39", "H -1.07 -3.96 0.06", "H -2.05 -2.52 0.08", "H -0.37 -2.47 0.60", "C 1.77 -0.40 0.63", "H 1.90 -0.03 1.65", "H 2.48 0.10 -0.02", "H 1.95 -1.47 0.61", "H -2.39 0.10 -0.74", "H -2.31 -0.31 0.99", "H -2.03 1.36 0.45", "Al -0.28 2.76 -2.30", "Al 0.76 -2.43 -6.16", "Al 1.78 -1.41 -3.52", "Al 1.36 -4.03 -4.11", "O -2.03 -3.72 -2.81", "F 0.82 -1.57 -1.97", "O 0.55 -4.28 -2.41", "O -1.67 -1.28 -2.96", "O 1.94 -3.77 -5.96", "O 2.76 -2.91 -3.34", "F 0.12 -6.73 -0.77", "O 0.71 0.19 -3.89", "O -1.51 1.64 -3.14", "O 2.57 -0.90 -5.18", "O -0.86 -2.86 -6.73", "O 1.39 -7.19 -2.83", "Al -2.98 -2.38 -3.46", "O -0.10 -5.10 -4.74", "F 3.27 -0.47 -2.68", "F 5.65 0.91 -2.15", "Al -1.53 -5.15 -3.67", "Al -1.08 0.09 -3.89", "O 0.88 -1.26 -7.49", "Al 1.24 -5.75 -1.71"]}, "run_times": ["the ground state of a slab in VASP, in PBEsol and then r²SCAN and then HSE06, with its answer to a field (116 atoms): 630 s on 16 vCPUs (AMD EPYC).", "a core hole of a slab in VASP, in PBEsol and then r²SCAN and then HSE06, 6 runs (116 atoms): 286 to 613 s each on 16 vCPUs (AMD EPYC, Intel Xeon)."]}